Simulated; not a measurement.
{"formula": "K4BeP2", "space_group": "R-3m", "property": "point defect", "of": {"defect": "Si on P's site"}, "method": {"name": "DD-RSH-CAM supercell at one k-point, with the atoms held where r²SCAN+rVV10 left them after a search in PBEsol, and corrected for its size", "program": "VASP 6.6.1, with our DFT code for the band gap and the permittivities, and pydefect 0.10.1 for the correction", "known_error": "Four deep acceptors' levels were 0.4 to 1.2 eV deeper than measured."}, "notes": ["Charges from +1 to −1 were calculated, in a supercell of 56 atoms whose images lie 11.1 Å apart. There, at one mean-value k-point, away from Γ, VASP relaxed eight defect structures with PBEsol, and then, with r²SCAN+rVV10, the best at each charge that the defect held. A relaxation stops, often at its first step in the second functional, once it is predicted to gain under 4 meV more in the first or 8 meV in the second, and that gain is counted. One that runs out of steps may have up to 50 meV left. The size correction (after Kumagai and Oba) uses a static permittivity of 6.4 to 10.0 by axis.", "VASP then ran DD-RSH-CAM on four of the defect's structures and on the perfect cell, with the atoms held. Those are the states that were stable in r²SCAN or might become so, and the hybrid hasn't tested any other charge. The valence-band top is the perfect cell's highest level, moved by r²SCAN's step from its k-point to the true top, and the gap of 2.7 eV is DD-RSH-CAM's by our DFT code. DD-RSH-CAM's share of exact exchange falls from 100% at short range to 25% at long range, which is the inverse of the crystal's electronic permittivity, and is half way between at 0.4 Å.", "Each charge's spin was chosen at a k-point that splits degenerate levels, and in PBEsol unless another came close there, so a higher one may be the true one. Only the nearest neighbours are listed, so longer bonds may be left out.", "The remaining notes are on the crystal's structure and ground state.", "The gap in r²SCAN+rVV10 is typically 20 to 30% too narrow, by our tests."], "caution": "Some of these results are doubtful; see the notes after them.", "structure": {"cell": {"a": 5.529, "c": 25.056}, "sites": [["K", "6c", 0, 0, 0.2085], ["K", "6c", 0, 0, 0.3761], ["Be", "3a", 0, 0, 0], ["P", "6c", 0, 0, 0.0791]], "relaxed_in": "r²SCAN+rVV10", "starting_structure": "a measured one from the Crystallography Open Database"}, "values": {"host_band_gap_eV": 2.67, "stable_charges": [1, 0, -1], "transition_levels": [{"charges": "+1/0", "above_valence_band_eV": 0.93, "below_conduction_band_eV": 1.74}, {"charges": "0/-1", "above_valence_band_eV": 2.02, "below_conduction_band_eV": 0.64}]}, "ground_state": {"method": "r²SCAN+rVV10", "program": "our DFT code", "energy_above_hull_meV_per_atom": 0, "magnetic_order": "none"}, "notes_on_the_results": {"notes": ["As the Fermi level rises through the gap, the defect's charge goes from +1 to 0, then −1. (+1/0) lies 0.93 eV above the valence-band top and 1.74 eV below the conduction-band bottom. (0/−1) lies 2.02 eV above the valence-band top and 0.64 eV below the conduction-band bottom.", "Counting from the valence-band top, the study from r²SCAN+rVV10's energies, in HSE06's gap of 1.9 eV, has (+1/0) unsettled at 0.13 eV; (0/−1) at 1.71 eV. That puts (0/−1) 0.18 eV below HSE06's conduction-band bottom. That study's energy at a charge of 0 isn't plain r²SCAN's, whose self-interaction tends to spread a carrier. The trapped hole's energy is taken from its orbital, as calculated in the same structure without that carrier.", "At a charge of −1, it has 1 Be at 2.09 Å, where P had 1 Be at 1.98 Å. At a charge of 0, with one unpaired electron and 49% of the atoms' spin on one Si, it has 1 Be at 2.11 Å, where P had 1 Be at 1.98 Å. At a charge of +1, with two unpaired electrons and 50% of the atoms' spin on one Si, it has 1 Be at 2.14 Å, where P had 1 Be at 1.98 Å.", "With self-interaction taken out, the study in r²SCAN traps a hole 1.71 eV from the valence-band top, at a charge of 0. Methods can differ by half an eV or more on such a carrier, even on one structure."]}, "run_times": {"this_property": ["Our DFT code, r²SCAN DFPT permittivity and Born charges with their ground state (7 atoms, 108 k-points, further k-points of its own for the field's response): 9 s on 16 vCPUs (AMD EPYC).", "Our DFT code, RPA@r²SCAN dielectric matrix at one q-point with its ground state (7 atoms, 4 k-points, 922 empty bands, 150 eV screening cutoff): 18 s on 16 vCPUs (Intel Xeon).", "Our DFT code, DD-RSH-CAM single point (7 atoms, 49 k-points): 52 s on 16 vCPUs (Intel Xeon).", "Our DFT code, DD-RSH-CAM's screened stand-in single point with band energies (7 atoms, 49 k-points, bands at 1 k-point): 47 s on 16 vCPUs (Intel Xeon).", "Our DFT code, r²SCAN single point, 2 runs (7 atoms): 3 s (49 k-points) and 6 s (196 k-points) on 4 vCPUs (AMD EPYC).", "Our DFT code, r²SCAN single point with band energies, 2 runs (7 atoms, 49 k-points): 3 s (bands at 9 k-points) and 7 s (bands at 36 k-points) on 4 vCPUs (AMD EPYC).", "Our DFT code, HSE06 single point with band energies (7 atoms, 49 k-points, bands at 1 k-point): 20 s on 16 vCPUs (Intel Xeon).", "Our DFT code, r²SCAN single point with band energies (7 atoms, 108 k-points, bands at 4 k-points): 5 s on 4 vCPUs (Intel Xeon).", "Our DFT code, r²SCAN DFPT Γ-point phonons, permittivity and Born charges with their ground state (7 atoms, 108 k-points, further k-points of its own for the field's response): 24 s on 16 vCPUs (Intel Xeon).", "pydefect, finite-size charge corrections, 16 runs: 2 to 3 s each on 4 vCPUs, summing to 37 s.", "Its runs, timed or not, include those on the perfect crystal, and the semilocal search for the defect's structures."]}}